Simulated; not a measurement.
{"fragment": "CH3N(C)CH3", "formula": "C3H6N", "face": "Cu(111)", "about": "Part of a network of reactions for the thermal atomic layer deposition of Cu on itself. The slab was cut from the crystal at rev-vdW-DF2's lattice (a = 3.608 Å), and is 6.2 Å thick, with its lowest 50% of atoms held. In rev-vdW-DF2's tests of this slab with Cl, CO and an adatom, a finer k-mesh than the energies' moved an energy of adsorption by up to 0.02 eV (1.4%), a wider cell (where the site was the same) by 0.03 eV (2.2%), and more held layers by 0.04 eV (3.0%), where the percentages are of those energies' mean size.", "method": "Plane-wave PAW DFT. rev-vdW-DF2 made the structures and vibrations, from starts that learned potentials proposed, and r²SCAN+rVV10, optB88-vdW and RPBE are single points on those structures. optB88-vdW is close kin to rev-vdW-DF2, so their agreement shows little, and RPBE has no dispersion, so it binds large fragments too weakly. A star marks what is adsorbed. Each fragment is alone in its cell on a clean face, where a film that grows is crowded and rough. Energies are electronic, with no zero-point energy unless they say so. The slab is Cu64, with its lowest 32 atoms held, in a cell of 0.90 nm² by 22.5 Å, with a dipole correction. Its k-mesh is 2×2 shifted for structures and 4×4 shifted for energies, which are extrapolated from a Gaussian smearing of 0.2 eV. Each energy had a search for lower electronic states. rev-vdW-DF2's also tested for a magnet, and the other methods have spin only where it found one. Free molecules and solids were relaxed in rev-vdW-DF2 too, in cells and meshes of their own, and each method has one cutoff for them and the slab. Atoms count as bonded within 1.22 times the sum of their covalent radii plus 0.1 Å, and hollows of different stacking aren't told apart. Wavenumbers are with the slab held still, so by the reduced mass the stretch of a bond to one of its atoms is too low, by up to about half where that atom is much the lighter.", "search": "The learned potential PET-MAD relaxed 112 starts, which were made by docking it at random sites. It then tried 64 changes to the lowest. Another learned potential relaxed 144 more starts. DFT relaxed 4 of the proposed structures.", "known_errors": ["Against 9 binding energies of H, O and small molecules on Ru, Rh and Ir, derived from measurements, the mean absolute error was 0.33 eV (29% of the mean size) in rev-vdW-DF2, 0.49 (43%) in r²SCAN+rVV10, 0.33 (29%) in optB88-vdW and 0.29 (25%) in RPBE. In rev-vdW-DF2, all of them were too strong. RPBE's error is mostly that of NH₃ and two alkanes, which it binds too weakly or not at all. In rev-vdW-DF2, 7 differences between them of over 0.2 eV (0.61 on average) were 25% off, and 100% had the right sign. So rev-vdW-DF2 missed our pass mark (0.2 eV and 25%, with differences under 50% off and 85% right in sign). Trends between faces are barely tested. No measured case had a halogen, a precursor or a large ligand, or was on Mo or a compound.", "A random 75 early fragments were searched again, about three times as hard and from another seed. In rev-vdW-DF2 that found a state over 0.1 eV lower (3% of a mean formation energy) in 6 of them, by at most 0.8 eV. The larger ones among them had had about 50 to 65 starts on PET-MAD, where later ones have 112."], "formation_energy_eV": {"reaction": "3 CH4(g) + NH3(g) → CH3N(C)CH3* + 4.5 H2(g)", "rev-vdW-DF2": 3.64, "r²SCAN+rVV10": 3.91, "optB88-vdW": 3.61, "RPBE": 4.88, "range": "1.27 eV, 32% of their mean size (0.30 eV without RPBE)", "signs": "agree"}, "in_rev-vdW-DF2": {"bonded": "C to 3 Cu", "bonds_to_the_slab_Å": {"C1–Cu(s)": [1.92, 1.92, 2.07]}, "own_bonds_Å": {"C1–N2": 1.32, "N2–C3": 1.46, "N2–C7": 1.46}, "bader_charge_e": -0.21, "bader_charges_e": {"C1": 0.08, "N2": -1.11, "C3": 0.32, "C7": 0.32}, "work_function_eV": {"clean": 5.02, "with_it": 3.74}, "d_band_centre_of_the_bonded_atoms_when_clean_eV": -2.44, "largest_move_of_a_slab_atom_Å": 0.11, "wavenumbers_cm-1": "44 59 77 92 105 223 233 263 371 452 631 851 1006 1049 1115 1122 1170 1362 1379 1416 1422 1425 1432 1494 2922 2927 2984 2985 3043 3044", "poses_and_their_eV_above_it_on_the_structures_mesh": [["C to 3 Cu", 0.0], ["C to 3 Cu", 0.04]], "structure_Å": "C1 0.00 0.00 1.31; N2 -0.09 0.05 2.63; C3 0.52 1.12 3.42; H4 -0.21 1.52 4.13; H5 1.39 0.73 3.97; H6 0.86 1.92 2.74; C7 -0.72 -1.01 3.41; H8 0.06 -1.57 3.97; H9 -1.24 -1.69 2.74; H10 -1.42 -0.57 4.13; Cu(s) -0.23 -1.45 0.06; Cu(s) -1.44 0.83 0.08; Cu(s) 1.14 0.92 0.06"}, "run_times": ["a search for a fragment's poses with the learned potential PET-MAD (74 atoms): 469 s on 16 vCPUs (Intel Xeon).", "relaxations with a learned potential, and not DFT (74 atoms): 21 s on one shared H100.", "rev-vdW-DF2 relaxation of a slab, 5 runs (64 to 74 atoms): 33 to 433 s each on 16 vCPUs (AMD EPYC, Intel Xeon).", "rev-vdW-DF2 single point on a slab, with a search for lower electronic states, 3 runs (64 to 74 atoms): 61 to 536 s each on 16 vCPUs (AMD EPYC, Intel Xeon).", "r²SCAN+rVV10 single point on a slab, with a search for lower electronic states, 2 runs (64 to 74 atoms): 156 to 333 s each on 16 vCPUs (AMD EPYC, Intel Xeon).", "optB88-vdW single point on a slab, with a search for lower electronic states, 2 runs (64 to 74 atoms): 51 to 73 s each on 16 vCPUs (AMD EPYC, Intel Xeon).", "RPBE single point on a slab, with a search for lower electronic states, 2 runs (64 to 74 atoms): 42 to 71 s each on 16 vCPUs (AMD EPYC, Intel Xeon).", "rev-vdW-DF2 force constants of an adsorbate by finite differences in the DFT code, 2 runs (74 atoms): 543 to 1,264 s each on 16 vCPUs (Intel Xeon)."]}